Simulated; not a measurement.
{"formula": "CuGaTe2", "space_group": "R3m", "property": "plasma frequency and Fermi velocity", "method": {"name": "r²SCAN+rVV10", "program": "The DFT code and BoltzTraP2 26.3.1", "known_error": "In our tests on 28 metals, its plasma frequencies missed the measured ones by 13% in the median and were mostly too high, most of all in the magnets Fe and FeSn, at 1.7 and 2.6 times the measured."}, "notes": ["BoltzTraP2 interpolated the bands from 4336 irreducible k-points. The sums over the Fermi surface are at 300 K, without spin–orbit coupling. The plasma frequency is Drude's, unscreened. All electrons are taken to have one mean free path λ, which isn't calculated. Correlations that make electrons heavier are left out.", "The remaining notes are on the crystal's structure and ground state.", "r²SCAN+rVV10 puts Cu's and Ag's filled d levels too high, so such a compound's gap is typically 0.6 to 1.1 eV too narrow, and can close."], "caution": "Some of these results are doubtful; see the notes after them.", "structure": {"cell": {"a": 4.258, "c": 20.685}, "sites": [["Cu", "3a", 0, 0, 0], ["Ga", "3a", 0, 0, 0.4849], ["Te", "3a", 0, 0, 0.3617], ["Te", "3a", 0, 0, 0.8743]], "relaxed_in": "r²SCAN+rVV10", "starting_structure": "a calculated one from the Materials Project"}, "values": {"plasma_frequency_eV": 1.36, "rms_fermi_velocity_1e5_m_per_s": 3.72, "resistivity_times_mean_free_path_1e-16_ohm_m2": 105, "lowest_plasma_frequency_eV": 1.24, "highest_plasma_frequency_eV": 1.42, "resistivity_times_mean_free_path_along_best_axis_1e-16_ohm_m2": 96.9, "resistivity_times_mean_free_path_along_worst_axis_1e-16_ohm_m2": 128}, "ground_state": {"method": "r²SCAN+rVV10", "program": "dft", "energy_above_hull_meV_per_atom": 61, "magnetic_order": "none"}, "notes_on_the_results": {"notes": ["The plasma frequency is 1.42 eV in the ab plane and 1.24 along c, with a root mean square of 1.36. On their own k-mesh, these sums have 0.14 states per eV and atom at the Fermi level.", "The resistivity times λ is 96.9 × 10⁻¹⁶ Ω m² in the ab plane and 128 along c, with a harmonic mean of 105.", "In this method it has few carriers, whose number rests on a slight overlap of the bands, so these figures are only rough.", "The remaining notes are on the crystal's structure and ground state.", "The crystal lies 61 meV per atom above another structure of this formula, a measured one (COD 1542204) in space group I-42d."]}, "run_times": {"this_property": ["r²SCAN+rVV10 single point with band energies, 2 runs (4 atoms, 500 k-points): 20 s (bands at 98 k-points) and 24 s (bands at 213 k-points) on 4 vCPUs (AMD EPYC).", "r²SCAN+rVV10 single point with band energies, 8 runs (4 atoms, 500 k-points): from 9 s (bands at 320 k-points) to 29 s (bands at 2,168 k-points) on 16 vCPUs (AMD EPYC), summing to 2.1 min.", "BoltzTraP2, band interpolation and Boltzmann transport, 4 runs (4 atoms, 3 bands): from 3 s (98 irreducible k-points) to 13 s (1,513 irreducible k-points) on 4 vCPUs (AMD EPYC), summing to 22 s.", "BoltzTraP2, band interpolation and Boltzmann transport (4 atoms, 3 bands, 4,336 irreducible k-points): 70 s on 32 vCPUs (AMD EPYC).", "Together these used 76 vCPU-minutes."]}}